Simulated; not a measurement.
{"step": "C2H4* → 2 CH2*", "face": "MnP-type RhSi(011)", "about": "Part of a network of reactions for the thermal atomic layer deposition of RhSi on itself. The slab was cut from the crystal at rev-vdW-DF2's lattice (a = 5.570, b = 3.107, c = 6.393 Å), and is 7.0 Å thick, with its lowest 50% of atoms held and Si outermost. In rev-vdW-DF2 it had the lowest surface energy of 38 endings of 9 low-index faces that aren't polar, each in its smallest cell, at chemical potentials midway between those of the film's equilibria with its two neighbouring solids. In rev-vdW-DF2's tests of this slab with Cl, CO and an adatom, a finer k-mesh than the energies' moved an energy of adsorption by up to 0.02 eV (1.2%), and more held layers by 0.05 eV (3.8%), where the percentages are of those energies' mean size. The film is taken to be this form of the crystal, though it may grow in another, or be amorphous.", "method": "Plane-wave PAW DFT in our DFT code. rev-vdW-DF2 made the structures and vibrations, from starts that learned potentials proposed, and r²SCAN+rVV10, optB88-vdW and RPBE are single points on those structures. optB88-vdW is close kin to rev-vdW-DF2, so their agreement shows little, and RPBE has no dispersion, so it binds large fragments too weakly. A star marks what is adsorbed. Each fragment is alone in its cell on a clean face, where a film that grows is crowded and rough. Energies are electronic, with no zero-point energy unless they say so. The slab is Rh48Si48, with its lowest 48 atoms held, in a cell of 1.58 nm² by 22.5 Å, with a dipole correction. Its k-mesh is 2×2 shifted for structures and 2×2 shifted for energies, which are extrapolated from a Gaussian smearing of 0.2 eV. Each energy had a search for lower electronic states. rev-vdW-DF2's also tested for a magnet, and the other methods have spin only where it found one. Wavenumbers are with the slab held still, so by the reduced mass the stretch of a bond to one of its atoms is too low, by up to about half where that atom is much the lighter. Reactants and products are each at their lowest found, and apart, from runs that aren't among those timed here. Free molecules and solids were relaxed in rev-vdW-DF2 too, in cells and meshes of their own, and each method has one cutoff for them and the slab. Atoms count as bonded within 1.22 times the sum of their covalent radii plus 0.1 Å, and hollows of different stacking aren't told apart.", "search": "The learned potential PET-MAD began 18 scans and 40 guesses with the bonds half made, and refined the lowest, which it also tried at 24 other places. Another learned potential climbed from 32 copies of the lowest tops. DFT tried 3 of the lowest paths, and a lower one may exist. Moves between sites and conformers are taken to be faster than the step. One calculator jumped between all these structures, which is the likely cause of any warning on its trajectory's energy.", "known_errors": ["Against 15 barriers of small molecules on Ru, Rh, Ir and NiAl, derived from measurements (three are those of functionals that match molecular beams, one of them RPBE), the mean absolute error was 0.41 eV (46% of the mean size) in rev-vdW-DF2, 0.50 (55%) in r²SCAN+rVV10, 0.35 (39%) in optB88-vdW and 0.16 (18%) in RPBE. On average rev-vdW-DF2 put the 7 from the gas 0.56 eV (77%) too low, the 5 splittings on the surface 0.29 eV (31%) too low and the 3 recombinations 0.28 eV (22%) too high. In rev-vdW-DF2, 29 differences between them of over 0.2 eV (0.87 on average) were 58% off, and 86% had the right sign. So rev-vdW-DF2 missed our pass mark (0.2 eV and 25%, with differences under 50% off and 85% right in sign). RPBE met it. Trends between faces are barely tested. No measured case had a halogen, a precursor or a large ligand, or was on Mo or a silicide.", "A random 162 steps were searched again on PET-MAD alone, about three times as hard and from another seed. In rev-vdW-DF2 its top was over 0.1 eV lower (about 14% of a typical barrier) in 24, and that much higher in 11. Only 10 of the lower ones were converged saddles that lead to the products, and those were at most 0.5 eV lower.", "As a test of the program alone, VASP made r²SCAN+rVV10 single points on the same structures for 1099 steps of smaller fragments without spin. Its barriers differed from our DFT code's by a mean 0.004 eV (0.6% of their mean size), and by at most 0.03."], "outcome": "The top is a saddle that was converged on DFT's forces, with a negative curvature along its mode. DFT relaxations from its two sides gave the structures before and after it. Those could stop at 0.05 eV/Å, so either may be a shelf and no true minimum.", "top_above_the_reactants_eV": {"rev-vdW-DF2": 1.67, "r²SCAN+rVV10": 1.79, "optB88-vdW": 1.76, "RPBE": 1.93, "range": "0.26 eV, 15% of their mean size (0.12 eV without RPBE)"}, "top_above_the_free_molecule_eV": {"rev-vdW-DF2": 0.63, "r²SCAN+rVV10": 0.6, "optB88-vdW": 0.69, "RPBE": 1.4, "range": "0.80 eV, 96% of their mean size (0.09 eV without RPBE)", "signs": "agree"}, "reaction_energy_eV": {"rev-vdW-DF2": 0.51, "r²SCAN+rVV10": 0.45, "optB88-vdW": 0.58, "RPBE": 0.75, "range": "0.30 eV, 52% of their mean size (0.13 eV without RPBE)", "signs": "agree"}, "rates": {"about": "By transition-state theory, at kT/h over the highest in free energy of the top and the two sides, with no tunnelling, diffusion or count of equivalent paths. Where two fragments meet, a constant is per site, and is to be multiplied by both coverages. The adsorbate's atoms vibrate harmonically on a rigid slab, with imaginary modes and those under 50 cm⁻¹ raised to that, which understates the entropy of what is loosely bound.", "°C": [200, 300, 400], "forward": {"rev-vdW-DF2_zero_point_change_to_the_top_eV": -0.08, "rev-vdW-DF2_prefactor_over_the_top_at_300_°C_per_s": "7.8e+12", "log10_rate_constant_per_s": {"rev-vdW-DF2": [-4.1, -1.1, 1.1], "r²SCAN+rVV10": [-5.4, -2.1, 0.2], "optB88-vdW": [-5.1, -1.9, 0.4], "RPBE": [-6.9, -3.4, -0.9], "range": [2.8, 2.3, 2.0], "range_without_RPBE": [1.3, 1.0, 0.9]}}, "backward": {"rev-vdW-DF2_zero_point_change_to_the_top_eV": -0.01, "rev-vdW-DF2_prefactor_over_the_top_at_300_°C_per_s": "8.2e+12", "log10_rate_constant_per_s": {"rev-vdW-DF2": [0.6, 2.8, 4.3], "r²SCAN+rVV10": [-1.2, 1.3, 3.0], "optB88-vdW": [0.3, 2.6, 4.1], "RPBE": [0.4, 2.6, 4.2], "range": [1.8, 1.5, 1.3], "range_without_RPBE": [1.8, 1.5, 1.3]}}, "from_the_gas": {"about": "Of an ideal gas that is trapped at every collision, and then either leaves or takes this step, on 15 sites a nm².", "collisions_per_site_and_s_at_10_Pa": [15000.0, 14000.0, 13000.0], "log10_chance_per_collision": {"rev-vdW-DF2": [-10.7, -9.5, -8.6], "r²SCAN+rVV10": [-10.4, -9.2, -8.3], "optB88-vdW": [-11.3, -10.0, -9.0], "RPBE": [-18.9, -16.2, -14.3], "range": [8.5, 7.0, 6.0], "range_without_RPBE": [0.9, 0.8, 0.7]}}}, "in_rev-vdW-DF2": {"apart": {"C2H4*": "C to 1 Si (×2)", "CH2*": "C to 1 Rh and 1 Si"}, "along_the_path": {"before": {"eV_against_the_top_on_the_structures_mesh": -1.53, "parting_C1–C4_Å": 1.51, "bonded": "C to 1 Rh; C to 1 Si"}, "top": {"eV_against_the_top_on_the_structures_mesh": 0.0, "parting_C1–C4_Å": 2.08, "bonded": "C to 2 Rh; C to 1 Rh and 1 Si"}, "after": {"eV_against_the_top_on_the_structures_mesh": -0.47, "parting_C1–C4_Å": 2.78, "bonded": "C to 2 Rh; C to 1 Rh and 1 Si"}}, "at_the_top": {"bonds_to_the_slab_Å": {"C1–Rh(s)": [2.11, 2.26], "C4–Si(s)": [1.89], "C4–Rh(s)": [2.31]}, "own_bonds_Å": {"C1–H2": 1.1, "C1–H3": 1.09, "C4–H5": 1.09, "C4–H6": 1.09}, "bader_charge_e": -0.85, "bader_charges_e": {"C1": -0.26, "H2": 0.03, "H3": 0.05, "C4": -0.77, "H5": 0.05, "H6": 0.05}, "work_function_eV": {"clean": 4.84, "with_it": 4.62}, "d_band_centre_of_the_bonded_atoms_when_clean_eV": -2.06, "largest_move_of_a_slab_atom_Å": 0.26, "wavenumbers_cm-1": "401i 144 192 286 460 528 607 653 846 890 945 1013 1303 1333 2963 2994 3087 3109", "structure_Å": "C1 0.00 0.00 1.17; H2 -0.50 -0.84 1.69; H3 0.87 0.35 1.73; C4 -0.89 1.82 1.64; H5 -1.70 1.61 2.35; H6 0.05 2.06 2.15; Rh(s) 1.22 -0.34 -0.69; Rh(s) -1.30 0.70 -0.34; Si(s) -1.18 3.07 0.26"}}, "notes": ["No barrier was sought between the gas and its adsorbed state."], "run_times": ["a search for a fragment's poses with the learned potential PET-MAD (102 atoms): 158 s on 16 vCPUs (AMD EPYC).", "a search for a step's saddles with the learned potential PET-MAD (102 atoms): 925 s on 16 vCPUs (AMD EPYC).", "rev-vdW-DF2 search for a saddle and its ends in our DFT code, with the learned potential PET-MAD choosing the steps, 2 runs (102 atoms): 383 to 613 s each on 16 vCPUs (AMD EPYC).", "rev-vdW-DF2 relaxation of a slab in our DFT code (96 atoms): 34 s on 16 vCPUs (AMD EPYC).", "rev-vdW-DF2 single point on a slab in our DFT code, with a search for lower electronic states, 3 runs (96 to 102 atoms): 20 to 224 s each on 16 vCPUs (AMD EPYC).", "r²SCAN+rVV10 single point on a slab in our DFT code, with a search for lower electronic states, 2 runs (96 to 102 atoms): 98 to 146 s each on 16 vCPUs (AMD EPYC).", "optB88-vdW single point on a slab in our DFT code, with a search for lower electronic states, 2 runs (96 to 102 atoms): 34 s each on 16 vCPUs (AMD EPYC).", "RPBE single point on a slab in our DFT code, with a search for lower electronic states, 2 runs (96 to 102 atoms): 19 to 32 s each on 16 vCPUs (AMD EPYC).", "searches for saddles and their ends with a learned potential, and not DFT (102 atoms): 20 s on one shared H100.", "rev-vdW-DF2 force constants of an adsorbate by finite differences in our DFT code (102 atoms): 966 s on 16 vCPUs (AMD EPYC)."]}